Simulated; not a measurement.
{"formula": "Fe2O3", "space_group": "Pna2_1", "property": "orbital make-up of the electronic states", "method": {"name": "r²SCAN+U (U = 2.5 eV on Fe), with Löwdin's projections of the states", "program": "our DFT code", "known_error": "In our tests on eleven compounds of Cr to Ni, VASP's U, which acts on other orbitals than our DFT code's, gave the d states 1 to 9 points more of the valence edge, in one made the lowest empty state another band's, and moved the d states' centre up by up to 0.4 eV and the anion's p down by up to 0.6 in the five where those were compared, while another choice of orbitals often changes a share by 10 to 60% of itself."}, "notes": ["Our DFT code projects the states on free atoms' orbitals, made orthogonal by Löwdin's method, and our own script averages over energy, so counts and shares are approximate.", "A shell's centre is the mean energy of the middle 80% of its filled states, over all its element's atoms, and its marks are the means around their 10% and 90% points. Its count includes its share of the bonds, so a formally empty shell has one too.", "What a shell has below the lowest energy that is counted, as in the 2s bands of N, O and F, is left out, so its count can be short.", "Energies are from the valence-band top, and states are counted down to −12 eV. A shell may have gaps between its marks, so its centre is a mean and needn't be a level. Weight in a distant band can pull a mark far out, and the centre too.", "The U lowers the filled states of the shell that it acts on and raises the empty ones, so these figures depend on its size.", "The shares of the highest filled and the lowest empty state are means over any states that are degenerate with them. Those within 0.3 eV can differ, since a flatter band nearby can outweigh that state.", "The rest of the states lies in shells that aren't named, such as most elements' outer s, or in no orbital, as between the atoms. Most metals' empty p shells aren't projected on, so their neighbours' counts and shares take in part of that weight.", "The remaining notes are on the crystal's structure and ground state.", "A real form can lie above another if it is made at high pressure or temperature. DFT can also misrank two forms, as r²SCAN puts rutile above anatase, and hcp Co above bcc.", "In our tests on oxides, the gap in r²SCAN with a U missed measured ones by 0.5 eV on average, and was about as often too wide as too narrow.", "r²SCAN+U can choose the wrong magnetic order, or give one to a crystal that really has none."], "caution": "The crystal's structure or ground state is in some doubt; see the notes after the results.", "structure": {"cell": {"a": 5.096, "b": 8.803, "c": 9.523}, "sites": [["Fe", "4a", 0.185, 0.1493, 0], ["Fe", "4a", 0.1841, 0.4665, 0.2045], ["Fe", "4a", 0.1939, 0.8404, 0.1932], ["Fe", "4a", 0.1985, 0.1523, 0.4177], ["O", "4a", 0.0143, 0.0131, 0.5705], ["O", "4a", 0.0232, 0.6734, 0.0741], ["O", "4a", 0.0311, 0.3313, 0.0655], ["O", "4a", 0.1491, 0.8319, 0.8303], ["O", "4a", 0.1499, 0.5024, 0.8011], ["O", "4a", 0.152, 0.1616, 0.8045]], "relaxed_in": "r²SCAN+U (U = 2.5 eV on Fe)", "starting_structure": "a measured one from the Crystallography Open Database"}, "values": {"filled_shells": {"Fe 3d": {"electrons_per_atom": 5.7, "centre_eV": -5.55, "lower_mark_eV": -7.1, "upper_mark_eV": -1.7}, "O 2p": {"electrons_per_atom": 5.2, "centre_eV": -2.96, "lower_mark_eV": -6.2, "upper_mark_eV": -0.8}}, "shares_within_0.3_eV_of_the_valence_band_top_percent": {"O 2p": 73, "Fe 3d": 24, "the rest": 3}, "shares_within_0.3_eV_of_the_conduction_band_bottom_percent": {"Fe 3d": 91, "O 2p": 7, "the rest": 2}, "shares_of_the_highest_filled_state_percent": {"O 2p": 72, "Fe 3d": 26, "the rest": 2}, "shares_of_the_lowest_empty_state_percent": {"Fe 3d": 89, "O 2p": 6, "the rest": 5}}, "ground_state": {"method": "r²SCAN+U", "program": "our DFT code", "energy_above_hull_meV_per_atom": 34, "magnetic_order": "ferrimagnetic"}, "notes_on_the_results": {"notes": ["The remaining notes are on the crystal's structure and ground state.", "The crystal lies 34 meV per atom above another structure of this formula, a measured one (COD 2101167) in space group R-3c.", "A non-collinear magnetic order, of which none was calculated, is likely to be lower."]}, "run_times": {"this_property": ["Our DFT code, r²SCAN+U single point with density of states (40 atoms, 45 k-points, 462-point k-mesh for the density of states, spin-polarised): 7.2 min on 16 vCPUs (AMD EPYC)."]}}